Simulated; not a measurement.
{"formula": "ZnSe", "space_group": "F-43m", "property": "the elastic constants, and the bulk, shear and Young's moduli", "method": {"name": "small strains, starting from the crystal as relaxed in vdW-DF2", "program": "VASP 6.6.1", "run_in": "vdW-DF2", "as_run": ["VASP strained the relaxed crystal, in vdW-DF2."], "in_general": "The cell is strained slightly along each independent direction, its atoms are relaxed, and the elastic constants are read from the stresses, in the ground state's own method and magnetic order. The moduli are Hill's means for a dense polycrystal at 0 K. They say how a perfect crystal gives at first, and nothing of when it yields or breaks. Our DFT code, VASP or ABINIT gives the forces and stresses, and our own scripts fit the constants to them. Outside our DFT code they also relax the atoms, and they correct VASP's stress for its cutoff."}, "notes": ["VASP strained the relaxed crystal, in vdW-DF2."], "values": {"bulk_modulus_in_GPa": 46, "shear_modulus_in_GPa": 24, "Young's_modulus_in_GPa": 60}, "structure": {"cell": {"a": 5.895}, "sites": [["Zn", "4a", 0, 0, 0], ["Se", "4c", 0.25, 0.25, 0.25]], "relaxed_in": "vdW-DF2", "starting_structure": "a measured one from the Crystallography Open Database"}, "notes_on_the_results": {"notes": ["Elastic constants in GPa (atoms relaxed under strains of about 1%): C₁₁ = 66.5, C₁₂ = 36.4, C₄₄ = 31.8.", "A polycrystal, by Hill's mean: bulk modulus 46.4 GPa, shear modulus 23.5 GPa, Young's modulus 60.4 GPa, Poisson's ratio 0.28."]}, "run_times": {"this_calculation": ["The learned potential PET-OMat, finite-difference Hessian to precondition DFT's relaxation, 2 runs (2 atoms): 9 s each on 4 vCPUs (AMD EPYC).", "VASP, vdW-DF2 relaxation in a fixed cell for the elastic constants, 2 runs (2 atoms, 1,024 k-points, 3 steps): 53 to 60 s each on 16 vCPUs (AMD EPYC).", "Together these used 31 vCPU-minutes."]}}